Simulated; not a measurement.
{"formula": "Hf8Fe2Pt", "space_group": "C2/m", "property": "a calculation that gave no result", "of": {"calculation": "a Mössbauer calculation", "settings": {"element": "Fe"}}, "method": {"name": "a Mössbauer calculation, for the crystal as relaxed in r²SCAN", "program": "dft"}, "notes": ["The remaining notes are on the crystal's structure and ground state.", "r²SCAN puts the magnetic metals Cr, Fe and Co too low in energy beside many of their compounds, so one that has been made can seem unstable, most of all where that element is among its competing phases."], "caution": "The crystal's structure or ground state is in some doubt; see the notes after the results.", "structure": {"cell": {"a": 16.563, "b": 4.535, "c": 6.065, "beta": 110.41}, "sites": [["Hf", "4i", 0.096, 0, 0.4826], ["Hf", "4i", 0.1784, 0, 0.0036], ["Hf", "4i", 0.2984, 0, 0.6546], ["Hf", "4i", 0.4696, 0, 0.2311], ["Fe", "4i", 0.3331, 0, 0.2685], ["Pt", "2a", 0, 0, 0]], "relaxed_in": "r²SCAN", "starting_structure": "a calculated one from the Alexandria database"}, "ground_state": {"method": "r²SCAN", "program": "dft", "energy_above_hull_meV_per_atom": 144, "magnetic_order": "antiferromagnetic", "kind_of_order_is_decided_in_this_method": false}, "notes_on_the_results": {"notes": ["The electrons settled in another state when they were calculated again.", "The remaining notes are on the crystal's structure and ground state.", "The magnetic order is undecided, since the lowest states are too close to rank with confidence. DFT often gives a metal weak moments that the real one lacks, so this one's may not be real."]}, "run_times": {"this_calculation": ["r²SCAN single point with electric field gradients, 4 runs (22 atoms, spin-polarised): from 9.6 min (224 k-points) to 29 min (420 k-points) on 16 vCPUs (Intel Xeon), summing to 58 min."]}}